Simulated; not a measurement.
{"formula": "YGa4Al", "space_group": "Pmma", "property": "electric field gradients and quadrupole couplings", "method": {"name": "r²SCAN", "program": "dft", "known_error": "In our tests on 74 crystals, 83 quadrupole couplings of various elements lay typically 10% from the measured ones, and within 25% four times in five, though small ones can be far off."}, "notes": ["The gradients are for atoms at rest. Vzz is the tensor's principal value of largest size. A coupling is the size of eQVzz/h, for the isotope's tabulated quadrupole moment Q (Stone, IAEA, INDC(NDS)-0833, 2021). A site's number counts its element's sites in the structure's order."], "caution": "Some of these results are doubtful; see the notes after them.", "structure": {"cell": {"a": 6.132, "b": 4.112, "c": 8.807}, "sites": [["Y", "2e", 0.25, 0, 0.1673], ["Ga", "2b", 0, 0.5, 0], ["Ga", "2e", 0.25, 0, 0.8246], ["Ga", "4j", 0.0123, 0.5, 0.6546], ["Al", "2e", 0.25, 0, 0.5178]], "relaxed_in": "r²SCAN", "starting_structure": "a calculated one from the Alexandria database"}, "values": {"sites": {"Y": {"Vzz_1e21_V_per_m2": -1.04, "asymmetry": 0.39}, "Ga1": {"Vzz_1e21_V_per_m2": 8.59, "asymmetry": 0.08, "isotope": "69Ga", "quadrupole_coupling_size_MHz": 35.5, "highest_NQR_line_MHz": 17.8}, "Ga2": {"Vzz_1e21_V_per_m2": 5.05, "asymmetry": 0.53, "isotope": "69Ga", "quadrupole_coupling_size_MHz": 20.9, "highest_NQR_line_MHz": 10.9}, "Ga3": {"Vzz_1e21_V_per_m2": 4.25, "asymmetry": 0.67, "isotope": "69Ga", "quadrupole_coupling_size_MHz": 17.6, "highest_NQR_line_MHz": 9.41}, "Al": {"Vzz_1e21_V_per_m2": 1.52, "asymmetry": 0.97, "Vzz_axis": "along a", "isotope": "27Al", "quadrupole_coupling_size_MHz": 5.4, "highest_NQR_line_MHz": 1.43}}}, "ground_state": {"method": "r²SCAN", "program": "dft", "energy_above_hull_meV_per_atom": 100, "magnetic_order": "none"}, "notes_on_the_results": {"notes": ["By Löwdin's projections, Al's p orbital along the axis of Vzz holds 0.55 electrons, and the two across it 0.63 each on average. These counts move charge from anions to cations, so they compare only between sites with like neighbours, and to about 0.03 electron. In our tests an imbalance of under 0.2 electron followed the gradient poorly.", "At Y, Ga1, Ga2 and Ga3, a coarser mesh of k-points may change the gradient by up to a quarter, or by 0.04 × 10²¹ V/m² where it is small.", "Where the asymmetry is near 1, Vzz's sign and axis say little."]}, "run_times": {"this_property": ["r²SCAN single point with electric field gradients (12 atoms, 864 k-points): 15 s on 16 vCPUs (AMD EPYC).", "r²SCAN single point with electric field gradients (12 atoms, 384 k-points): 28 s on 4 vCPUs (AMD EPYC).", "r²SCAN single point (12 atoms, 384 k-points): 39 s on 4 vCPUs (AMD EPYC).", "Together these used 8.5 vCPU-minutes."]}}